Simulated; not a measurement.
{"formula": "Cs4Hg3F10", "space_group": "I4/mmm", "property": "refractive index and optical absorption", "method": {"name": "r²SCAN by independent particles, moved to HSE06's gap, without excitons, local fields, phonons or spin–orbit coupling", "program": "dft", "known_error": "In our tests on 54 crystals with direct gaps over 1.2 eV, it missed the refractive index measured below the gap by 3% on average, while Abbe numbers were about a quarter too high, and absorption near the edge was often only half the measured."}, "notes": ["If p, d or f levels of Hg form a band edge, spin–orbit coupling mixes them, which can brighten a weak or forbidden transition, though not one that parity forbids, and can shrink the spread between polarisations.", "The onsets share the error of HSE06's gap. In our tests on 150 semiconductors to which it gave 1 to 4 eV, HSE06 missed the measured gap by 0.3 eV on average, and was up to about 1 eV too narrow in ionic ones.", "Coordinates of k are in the reciprocal axes of the conventional cell.", "The remaining notes are on the crystal's structure and ground state.", "The gap of a halide in r²SCAN is typically 25 to 35% too narrow, by our tests.", "With spin–orbit coupling a gap in r²SCAN is usually too narrow, so it needn't be nearer the real one than the gap without."], "caution": "Some of these results are doubtful; see the notes after them.", "values": {"refractive_index_at_long_wavelengths": 1.64, "electronic_permittivity": 2.69, "refractive_index_at_589_nm": 1.66, "refractive_index_at_589_nm_by_polarisation": {"across c": 1.66, "along c": 1.67}, "birefringence_at_long_wavelengths": 0.002, "birefringence_at_589_nm": 0.001, "abbe_number": 36, "onset_of_direct_absorption_at_1_per_μm_eV": 4.7, "onset_above_band_gap_eV": 1.89, "onset_of_direct_absorption_at_10_per_μm_eV": 5.24, "direct_absorption_at_589_nm_per_μm": 0, "efficiency_of_an_ideal_solar_cell_0.5_μm_thick_by_direct_absorption_percent": 0.0}, "structure": {"cell": {"a": 4.609, "c": 32.781}, "sites": [["Cs", "4e", 0, 0, 0.298], ["Cs", "4e", 0, 0, 0.4312], ["Hg", "2a", 0, 0, 0], ["Hg", "4e", 0, 0, 0.1395], ["F", "4c", 0, 0.5, 0], ["F", "4e", 0, 0, 0.0697], ["F", "4e", 0, 0, 0.2083], ["F", "8g", 0, 0.5, 0.138]], "relaxed_in": "r²SCAN", "starting_structure": "a guess, made by putting other elements into another crystal's structure, and relaxing or resizing it with learned potentials"}, "ground_state": {"method": "r²SCAN", "program": "dft", "energy_above_hull_meV_per_atom": 0, "magnetic_order": "none"}, "notes_on_the_results": {"notes": ["Every transition is moved up by 1.25 eV, which makes the least direct gap 4.49 eV, as in HSE06. The band gap in HSE06 is 2.81 eV, and without phonons nothing is absorbed between the two.", "The transition across r²SCAN's least direct gap, at a point near k = (0.19, 0, 0.11), is weak: its Kane energy 2|p|²/m is 0.02 eV, as a mean over polarisations (0.04 across c and 0.00 along c). The first transition at that point whose mean Kane energy is 1 eV or more lies 1.02 eV higher.", "Some polarisation reaches 1 per μm at 4.66 eV, and at 4.96 eV all of them do, a spread of 0.30 eV. By axis, it is first reached at 4.96 eV across c and 4.66 eV along c.", "Up to 11 eV, the mean ε₂, smoothed by 0.1 eV, has a peak of 2.4 at 6.1 eV.", "Sunlight (AM1.5G) offers 3.0 mA/cm² above the band gap of 2.81 eV, of which a film 500 nm thick on a mirror, with no reflection at its front, absorbs 0.0 by direct transitions. With only the radiative loss of a perfect absorber with that gap, a film's efficiency would be 0.0%. With so indirect a gap a real film also absorbs with a phonon's help, as silicon does, and could be far more efficient.", "Spin–orbit coupling, which is left out, narrows the least direct gap by 0.12 eV, and may move the onsets by as much."]}, "run_times": {"this_property": ["HSE06 single point with band energies (17 atoms, 25 k-points, bands at 6 k-points): 27 s on 16 vCPUs (Intel Xeon).", "r²SCAN single point with independent-particle optics (17 atoms, 49 k-points, 150 bands, k·p interpolation between the k-points): 81 s on 4 vCPUs (Intel Xeon).", "r²SCAN single point with independent-particle optics (17 atoms, 49 k-points, 1 k-point for the optics, 32 empty bands): 26 s on 4 vCPUs (Intel Xeon).", "Together these used 14 vCPU-minutes."]}}